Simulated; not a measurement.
{"formula": "C14H8Br2N2O2Re", "space_group": "P-1", "property": "band gap", "method": {"name": "HSE06, without phonons or spin–orbit coupling", "program": "dft", "known_error": "In our one test on a magnet of a 4d or 5d metal HSE06's gap was about 2 eV wider than the measured one, and in 44 magnetic insulators of 3d metals it missed by 0.7 eV on average."}, "notes": ["Spin–orbit coupling, which is left out, may change this gap.", "An atomic sphere holds only a third to three quarters of a 4d or 5d ion's spin.", "Coordinates of k are in the reciprocal axes of the conventional cell.", "The remaining notes are on the crystal's structure and ground state.", "The magnetic orders were compared without spin–orbit coupling, which is strong on Re, and can change which is lowest.", "r²SCAN+rVV10 can choose the wrong magnetic order, or give one to a crystal that really has none."], "caution": "The crystal's structure or ground state is in some doubt; see the notes after the results.", "structure": {"cell": {"a": 6.621, "b": 9.219, "c": 12.529, "alpha": 109.37, "beta": 99.72, "gamma": 92.34}, "sites": [["N", "2i", 0.062, 0.0734, 0.3148], ["N", "2i", 0.3741, 0.041, 0.2034], ["H", "2i", 0.0671, 0.4552, 0.8135], ["H", "2i", 0.1129, 0.7896, 0.5784], ["H", "2i", 0.2134, 0.5148, 0.0787], ["H", "2i", 0.2579, 0.2792, 0.6699], ["H", "2i", 0.2811, 0.1164, 0.9572], ["H", "2i", 0.3176, 0.0091, 0.5615], ["H", "2i", 0.3816, 0.8651, 0.8437], ["H", "2i", 0.4852, 0.3602, 0.9743], ["Re", "2i", 0.2561, 0.2534, 0.2926], ["C", "2i", 0.0157, 0.2051, 0.7423], ["C", "2i", 0.0271, 0.6456, 0.1896], ["C", "2i", 0.086, 0.9075, 0.6233], ["C", "2i", 0.0999, 0.9266, 0.2578], ["C", "2i", 0.1268, 0.4348, 0.3649], ["C", "2i", 0.1687, 0.1811, 0.6747], ["C", "2i", 0.1833, 0.6292, 0.13], ["C", "2i", 0.2018, 0.0321, 0.6148], ["C", "2i", 0.2651, 0.9092, 0.1972], ["C", "2i", 0.3101, 0.7605, 0.134], ["C", "2i", 0.4117, 0.1143, 0.915], ["C", "2i", 0.4406, 0.3905, 0.2615], ["C", "2i", 0.4674, 0.9716, 0.8509], ["C", "2i", 0.4763, 0.7518, 0.0765], ["O", "2i", 0.0437, 0.5419, 0.4032], ["O", "2i", 0.4463, 0.5322, 0.7633], ["Br", "2i", 0.0015, 0.2102, 0.1064], ["Br", "2i", 0.4735, 0.2674, 0.4812]], "relaxed_in": "r²SCAN+rVV10", "starting_structure": "a measured one from the Crystallography Open Database"}, "values": {"band_gap_eV": 1.4, "gap_type": "direct", "valence_top_at": "zone-boundary point k = (0, 0, 0.5)", "conduction_bottom_at": "zone-boundary point k = (0, 0, 0.5)", "least_direct_gap_eV": 1.4, "band_gap_with_spin_orbit_eV": null, "sizes_of_the_largest_moments_within_atomic_spheres_μB": {"Re": 0.34}}, "ground_state": {"method": "r²SCAN+rVV10", "program": "dft", "energy_above_hull_meV_per_atom": 247, "band_gap_eV": 0.59, "band_gap_with_spin_orbit_eV": 0.59, "magnetic_order": "antiferromagnetic", "kind_of_order_is_decided_in_this_method": false}, "notes_on_the_results": {"notes": ["HSE06 with spin–orbit coupling isn't set up here for magnets. The change that the coupling makes in r²SCAN+rVV10 would leave a gap of 1.40 eV, but what it does to this partly filled shell there needn't hold in HSE06.", "The remaining notes are on the crystal's structure and ground state.", "The magnetic order is undecided, since the lowest states are too close to rank with confidence.", "The gap depends on the order: in r²SCAN+rVV10 and on the same k-points, another state, with a net moment of 1.0 μB per formula unit, has a gap that is 0.13 eV narrower."]}, "run_times": {"this_property": ["HSE06 single point with band energies (58 atoms, 12 k-points, bands at 5 k-points, spin-polarised): 95 s on 32 vCPUs (Intel Xeon)."]}}